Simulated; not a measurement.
{"formula": "Cu2C4N2H3SCl", "space_group": "P-1", "property": "dielectric response", "method": {"name": "r²SCAN perturbation theory for the field, and r²SCAN+rVV10 finite displacements for the vibrations, at 0 K", "program": "dft", "known_error": "In our tests against measurements, in r²SCAN, electronic permittivities under 5, in transition metals' compounds, were typically 10% off (4 crystals), and static ones under 20 were 4% off (85, mostly measured at room temperature), but no tested crystal was molecular or hydrogen-bonded."}, "notes": ["Harmonic stretches of bonds to H lie several per cent above the real ones.", "In our tests on crystals that have gaps under 1.5 eV and no Pb or Bi, the electronic permittivity was up to 40% off.", "Our six compounds of Cu had electronic permittivities 15 to 38% too high.", "Any group that turns in the real crystal, and would add to the static permittivity, is held here in one orientation.", "The indices and the reflectance, at normal incidence, hold well below the gap and above the vibrations, and the polarisability is by Clausius and Mossotti's relation. A single permittivity is a mean over directions, and the single index and the reflectance follow from the mean electronic permittivity. The principal indices are listed lowest first, and the birefringence is their spread.", "Tensors have x along a and y in the plane of a and b, and a Born tensor is that of the atom at its site's listed position, with a row for each direction of the field. An element's sites are numbered in the structure's order.", "The listed frequencies are harmonic, at Γ and transverse, with each degenerate set given once. Stability away from Γ wasn't calculated.", "The remaining notes are on the crystal's structure and ground state.", "r²SCAN binds monovalent Cu in halides too weakly against divalent Cu and the metal, by 0.3 to 0.5 eV for each Cu atom in our tests against measurement. So it makes the real CuCl, CuBr and CuI unstable, and halides with less Cu too stable.", "r²SCAN+rVV10 puts Cu's and Ag's filled d levels too high, so such a compound's gap is typically 0.6 to 1.1 eV too narrow, and can close."], "caution": "Some of these results are doubtful; see the notes after them.", "values": {"static_permittivity": 10.0, "electronic_permittivity": 4.82, "ionic_permittivity": 5.21, "refractive_index": 2.19, "principal_refractive_indices": [1.974, 2.227, 2.365], "birefringence": 0.391, "reflectance_below_the_gap": 0.14, "electronic_polarisability_Å3_per_formula_unit": 20.4, "static_permittivity_tensor": [[14.6, -0.03, -0.53], [-0.03, 8.36, 1.31], [-0.53, 1.31, 7.17]], "electronic_permittivity_tensor": [[4.31, -0.65, -0.31], [-0.65, 5.22, 0], [-0.31, 0, 4.92]], "born_charges_e": [{"site": "Cu1", "mean": 0.68, "tensor": [[1.06, 0.08, 0], [0.09, 0.26, 0.44], [-0.06, 0.49, 0.73]]}, {"site": "Cu2", "mean": 0.54, "tensor": [[0.33, 0.1, 0.14], [0.11, 0.7, -0.29], [0.35, -0.39, 0.6]]}, {"site": "C1", "mean": -0.41, "tensor": [[-0.43, 0.26, 0.07], [0.4, -0.63, 0.02], [0.12, -0.01, -0.17]]}, {"site": "C2", "mean": 0.36, "tensor": [[0.17, -0.07, 0.04], [0.03, 0.38, -0.3], [-0.16, -0.09, 0.53]]}, {"site": "C3", "mean": 0.49, "tensor": [[-0.24, 0.08, -0.33], [0.05, -0.19, 0.03], [-0.29, -0.01, 1.91]]}, {"site": "C4", "mean": 0.45, "tensor": [[0.41, -0.1, -0.23], [-0.16, 0.29, 0.25], [-0.14, -0.07, 0.64]]}, {"site": "N1", "mean": -0.58, "tensor": [[-0.46, 0.15, 0.35], [0.04, -0.02, -0.26], [0.7, -0.72, -1.26]]}, {"site": "N2", "mean": -0.58, "tensor": [[-0.25, -0.2, 0.1], [-0.25, -0.18, 0.28], [-0.39, 0.87, -1.32]]}, {"site": "H1", "mean": 0.29, "tensor": [[0.26, 0, -0.07], [0.05, 0.12, 0.01], [-0.08, 0, 0.48]]}, {"site": "H2", "mean": 0.19, "tensor": [[0.15, -0.06, 0.04], [-0.06, 0.21, -0.05], [0.11, -0.04, 0.21]]}, {"site": "H3", "mean": 0.18, "tensor": [[0.13, -0.03, -0.04], [-0.08, 0.22, 0.08], [-0.08, 0.08, 0.18]]}, {"site": "S", "mean": -0.17, "tensor": [[0.19, -0.35, -0.06], [-0.24, 0.19, -0.31], [-0.06, -0.19, -0.9]]}, {"site": "Cl", "mean": -1.43, "tensor": [[-1.32, 0.14, -0.01], [0.02, -1.35, 0.09], [-0.03, 0.08, -1.64]]}], "infrared_active_frequencies_cm-1": [34, 42, 58, 94, 126, 140, 170, 181, 194, 215, 230, 273, 333, 433, 444, 482, 494, 682, 746, 765, 816, 996, 1009, 1036, 1095, 1143, 1208, 1252, 1260, 1387, 1444, 1565, 1578, 3159, 3164, 3185], "permittivity_that_each_adds": [2.79, 0.92, 0.16, 0.46, 0.15, 0.14, 0.09, 0.25, 0.06, 0.02, 0.05, 0.01, 0.0, 0.01, 0.0, 0.01, 0.01, 0.0, 0.0, 0.0, 0.01, 0.0, 0.0, 0.0, 0.0, 0.0, 0.01, 0.0, 0.0, 0.04, 0.0, 0.0, 0.0, 0.0, 0.0, 0.0], "other_optical_frequencies_cm-1": [34, 46, 70, 75, 86, 90, 115, 136, 157, 175, 180, 205, 220, 234, 261, 287, 440, 455, 478, 498, 682, 746, 762, 832, 998, 1000, 1036, 1094, 1139, 1194, 1260, 1264, 1390, 1444, 1567, 1576, 3158, 3163, 3186], "highest_polar_longitudinal_frequency_cm-1": 3187}, "structure": {"cell": {"a": 3.779, "b": 8.018, "c": 10.191, "alpha": 96.66, "beta": 92.84, "gamma": 95.11}, "sites": [["Cu", "2i", 0.0455, 0.429, 0.3782], ["Cu", "2i", 0.3607, 0.8982, 0.6091], ["C", "2i", 0.0073, 0.2432, 0.9082], ["C", "2i", 0.0787, 0.6284, 0.1634], ["C", "2i", 0.1319, 0.2346, 0.6496], ["C", "2i", 0.1678, 0.112, 0.8422], ["N", "2i", 0.0144, 0.6308, 0.292], ["N", "2i", 0.2286, 0.1059, 0.7134], ["H", "2i", 0.0457, 0.7537, -0.0119], ["H", "2i", 0.2027, 0.5195, 0.1206], ["H", "2i", 0.2517, 0.007, 0.8903], ["S", "2i", 0.1914, 0.2217, 0.481], ["Cl", "2i", 0.4637, 0.7237, 0.7907]], "relaxed_in": "r²SCAN+rVV10", "starting_structure": "a measured one from the Crystallography Open Database"}, "ground_state": {"method": "r²SCAN+rVV10", "program": "dft", "energy_above_hull_meV_per_atom": 231, "magnetic_order": "none"}, "notes_on_the_results": {"notes": ["Light that passes straight through the layers has indices of 1.988 and 2.357, which differ by 0.369. The least direct gap is only 1.32 eV in r²SCAN+rVV10, whose gaps are usually too narrow, so the electronic permittivity and the figures that grow with it may be too large. In our tests r²SCAN's ε∞ was 7% above measurement in GaAs, but 29% in Cu₂O, whose band edge has d states.", "For a field straight across the layers the static permittivity is 7.17. Of the 5.21 that the ions add to the mean permittivity, 2.79 comes from the vibration at 34 cm⁻¹ (kinetic energy 69% Cu and 18% Cl), 0.92 from that at 42 cm⁻¹ (65% Cu, 15% Cl and 14% C) and 0.46 from that at 94 cm⁻¹ (43% Cl and 41% C). The polar vibrations' mean frequency, weighted by what each adds and taken over inverse squares, is 42 cm⁻¹.", "The lowest optical vibration's kinetic energy is 92% Cu, and the highest one's 91% H.", "The structure's symmetry forbids piezoelectricity."]}, "run_times": {"this_property": ["r²SCAN+rVV10 finite-difference Γ-point phonons with their ground state, 2 runs (26 atoms): 21 min (96 k-points) and 57 min (312 k-points) on 16 vCPUs (Intel Xeon).", "r²SCAN DFPT permittivity and Born charges with their ground state (26 atoms, 96 k-points, further k-points of its own for the field's response): 28 s on 16 vCPUs (AMD EPYC).", "Together these used 21 vCPU-hours."]}}